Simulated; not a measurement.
{"formula": "Sc2RuGa3", "space_group": "R-3m", "property": "Bader charges", "method": {"name": "r²SCAN, with Bader's analysis of the density", "program": "our DFT code", "known_error": "In our tests on over 100 crystals, our DFT code's and VASP's mean charges of an element differed by 0.01 e in the median, and by about 0.3 e at most, in perchlorates, where our DFT code's match a calculation with all the electrons."}, "notes": ["A Bader charge is not an oxidation state: in a salt it's usually smaller, and in an alloy it also counts how the atoms share the space.", "Our own script averages the atoms' charges, and gives any maximum of the density on a bond between two like atoms of a non-metal or metalloid to those atoms.", "Electrons between the atoms, as in an electride, count as an atom's unless the density has a maximum there."], "caution": "The crystal's structure or ground state is in some doubt; see the notes after the results.", "values": {"mean_charges_e": {"Sc": 1.49, "Ru": -1.28, "Ga": -0.57}, "mean_basin_volumes_Å3": {"Sc": 11.8, "Ru": 22.1, "Ga": 18.0}}, "structure": {"cell": {"a": 5.22, "c": 12.678}, "sites": [["Sc", "6c", 0, 0, 0.3726], ["Ru", "3a", 0, 0, 0], ["Ga", "9d", 0.5, 0, 0.5]], "relaxed_in": "r²SCAN", "starting_structure": "a calculated one from the Alexandria database"}, "ground_state": {"method": "r²SCAN", "program": "our DFT code", "energy_above_hull_meV_per_atom": 48, "magnetic_order": "none"}, "notes_on_the_results": {"notes": ["The remaining notes are on the crystal's structure and ground state.", "The crystal lies 48 meV per atom above another structure of this formula, one built by analogy with a form of Sc₂RuAl₃, in space group P6_3/mmc."]}, "run_times": {"this_property": ["Our DFT code, r²SCAN single point with Bader charges (6 atoms, 1,024 k-points): 32 s on 4 vCPUs (Intel Xeon)."]}}